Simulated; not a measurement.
{"formula": "SnRuSe", "space_group": "P2_1/c", "property": "Mössbauer parameters", "of": {"nucleus": "99Ru"}, "method": {"name": "r²SCAN", "program": "dft", "known_error": "In our tests its isomer shifts missed 11 measured ones by 0.06 mm/s on average, of a range of 1.9."}, "notes": ["The parameters are for atoms at rest. Velocities are for the γ ray of 89.4 keV. The coupling is eQVzz, for the excited level's tabulated quadrupole moment Q of +231 mb (Stone, IAEA, INDC(NDS)-0833, 2021).", "The isomer shift is against Ru metal, from the density at the nucleus by a straight line that is fitted to the measured shifts of 11 sites. Four of those are complex ions, which we calculated in salts of our own choice. We haven't compared this nucleus's calculated couplings with measured ones.", "Spin–orbit coupling is left out, which can move the gradients at and beside Sn. In our tests it moved some heavy elements' by next to nothing, and Bi's in Bi₂Se₃ by over half."], "structure": {"cell": {"a": 6.462, "b": 6.33, "c": 6.465, "beta": 112.68}, "sites": [["Sn", "4e", 0.1309, 0.1391, 0.3768], ["Ru", "4e", 0.3006, 0.5077, 0.3126], ["Se", "4e", 0.3476, 0.6352, 0.6793]], "relaxed_in": "r²SCAN", "starting_structure": "a calculated one from the Alexandria database"}, "values": {"sites": {"Ru": {"isomer_shift_mm_per_s": -0.49, "quadrupole_coupling_mm_per_s": 0.31, "Vzz_1e21_V_per_m2": 4.06, "asymmetry": 0.49, "Vzz_axis": "at 35° to its shortest bond (to Se)"}}}, "ground_state": {"method": "r²SCAN", "program": "dft", "energy_above_hull_meV_per_atom": 88, "magnetic_order": "none"}, "notes_on_the_results": {"notes": ["By Löwdin's projections, Ru's d orbitals hold 7.47 electrons, and dxy + dx²−y² − (dxz + dyz)/2 − dz² is +0.11, with z along the axis of Vzz. These counts move charge from anions to cations, so they compare only between sites with like neighbours, and to about 0.03 electron. A positive imbalance makes Vzz more positive, but uneven p orbitals, which aren't counted, often outweigh it."]}, "run_times": {"this_property": ["r²SCAN single point with electric field gradients, 2 runs (12 atoms): 16 s (360 k-points) and 27 s (720 k-points) on 16 vCPUs (AMD EPYC).", "r²SCAN single point (12 atoms, 360 k-points): 23 s on 16 vCPUs (AMD EPYC).", "Together these used 18 vCPU-minutes."]}}